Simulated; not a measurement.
{"material": "amorphous Ti₀.₆Nb₀.₄O₂.₂ on 4H-SiC", "family": "amorphous insulators on GaN and silicon carbide", "design": {"channel": "4H-SiC", "host": "Ti", "guest": "Nb", "share": 0.4, "nitrogen": 0}, "what": "band alignment of amorphous Ti₀.₆Nb₀.₄O₂.₂ on 4H-SiC(0001)", "method": "The line-up is the mean of 10 stacks in r²SCAN, and the insulator's edges are the median of 6 vibrating cells in dielectric-dependent PBE0. All were quenched with the learned potential PET-MAD. The channel's edges are HSE06's, with spin–orbit coupling. The code is our DFT code, but for the channel's lattice and spin–orbit shift and the permittivity, which are VASP's. The interfaces are abrupt, with no interlayer. A stack has a gap if r²SCAN gives it over 0.3 eV at its one k-point. The others are averaged in, and the barriers are unsound if they are the majority. The optical permittivity is from r²SCAN in VASP.", "check_against_measurements": {"summary": "Barriers for holes were compared with 18 photoemission values from three groups, mostly of simple oxides on GaN. A change of insulator within one group's values was 0.63 eV off, against 1.03 eV for predicting no change, but among the metal oxides alone it was hardly better than predicting no change. Barriers for electrons failed the same check (1.6 eV off, no better than no change), and oxynitrides, the interface's own dipole and the other properties are unchecked.", "properties": {"barrier for holes": {"bar": "missed, with an error in a change of 0.63 eV, where 0.5 was allowed and predicting no change gives 1.03", "least_change_taken_as_resolved": "0.65 eV"}}, "failed": {"barrier for electrons": "an error in a change of 1.63 eV, against a bar of 0.50 and 1.60 for predicting no change"}}, "known_limit": "Against 12 measured cases on GaN and SiC, ten of this method's conduction edges were within about 0.8 eV, as often high as low. MgO's was about 3 eV too low, and that of an oxide of Al and Ti 1.5 eV too high. So a change in the barrier for electrons between insulators was no better than predicting none.", "caveats": ["By our own rule, a cell is partly crystallised if its cations' strongest Bragg peak is over half a perfect crystal's. Glassy ones have 0.15 to 0.4 of it, and some lie between.", "The hybrid's gaps of these glasses can miss those of real films by about 2 eV either way. Silica's is 9.9 eV against a measured 8.9 (Afanas'ev and Stesmans, 2000), and MgO's barriers on GaN are 2.3 eV for holes and 0.1 for electrons, against a measured 1.2 and 2.8 (Supardan and colleagues, 2019)."], "percent_of_stacks_with_a_gap": 100.0, "channel_gap_ev": 3.137, "values": {"electron_barrier_ev": -0.328, "hole_barrier_ev": 2.191, "insulator_gap_ev": 5.0, "density_g_cm3": 3.293, "optical_permittivity": 4.03}, "standard_errors_of_sampling": {"electron_barrier_ev": 0.074, "hole_barrier_ev": 0.1, "insulator_gap_ev": 0.082, "density_g_cm3": 0.051, "optical_permittivity": 0.085}, "partly_crystallised_but_counted_with_the_rest": {"stacks": "0 of 10", "cells_of_the_glass": "0 of 6"}, "definitions": "The barrier for holes is the channel's valence edge less the insulator's, and that for electrons is the insulator's conduction edge less the channel's. By our own rule, the glass's valence edge passes over one filled level for every 20 anions, which in oxides usually puts it 0.2 to 0.7 eV under the highest, and with nitrogen can put it further. Its conduction edge passes over up to as many empty levels that are spread over fewer than ten atoms.", "run_times": ["r²SCAN and HSE06 on the channel's crystal in our DFT code (8 atoms): 8 s on 16 vCPUs (Intel Xeon).", "melt, quench and vibrations of the glass with PET-MAD, 6 runs (96 atoms): 1,550 to 1,651 s each on 4 vCPUs (AMD EPYC).", "r²SCAN relaxation of the glass in our DFT code, 6 runs (96 atoms): 234 to 542 s each on 16 vCPUs (AMD EPYC).", "levels of the glass in our DFT code, once with HSE06 and twice with dielectric-dependent PBE0, 6 runs (96 atoms): 279 to 1,022 s each on 16 vCPUs (AMD EPYC, Intel Xeon).", "melt and quench of the insulator on the channel with PET-MAD, 10 runs (276 atoms): 1,375 to 1,771 s each on 16 vCPUs (AMD EPYC).", "r²SCAN relaxation of the stack in our DFT code, 10 runs (372 atoms): 291 to 764 s each on 16 vCPUs (Intel Xeon)."]}